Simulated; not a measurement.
{"formula": "Ti2FePt2CuAl2", "space_group": "P-4m2", "property": "altermagnetism and spin splitting", "method": {"name": "r²SCAN", "program": "dft", "known_error": "Its classing of a given order agreed with a second analysis for all 137 antiferromagnets in our tests, so it is as sure as the calculated order and structure."}, "notes": ["In the calculated order, spins are opposed in all of the Fe–Fe pairs at 4.31 Å and in none at 6.09 Å. The real crystal's pattern can be another.", "The values leave out spin–orbit coupling.", "The remaining notes are on the crystal's structure and ground state.", "r²SCAN can give a metal moments that are too large, or that the real one lacks, and can choose the wrong order."], "structure": {"cell": {"a": 4.306, "c": 6.102}, "sites": [["Ti", "2g", 0, 0.5, 0.2451], ["Fe", "1a", 0, 0, 0], ["Pt", "1b", 0.5, 0.5, 0], ["Pt", "1d", 0, 0, 0.5], ["Cu", "1c", 0.5, 0.5, 0.5], ["Al", "2g", 0, 0.5, 0.7509]], "relaxed_in": "r²SCAN", "starting_structure": "a calculated one from the Open Quantum Materials Database"}, "values": {"is_altermagnet": false, "largest_spin_moment_within_a_sphere_μB": 2.2}, "ground_state": {"method": "r²SCAN", "program": "dft", "energy_above_hull_meV_per_atom": 0, "magnetic_order": "antiferromagnetic"}, "notes_on_the_results": {"notes": ["It isn't an altermagnet, since a translation takes one spin's atoms to the other's, which makes the two spins' bands the same at every k-point. None of the orders that were searched is one."]}}